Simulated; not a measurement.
{"formula": "MgWO4", "space_group": "P2/c", "property": "relaxed structure and ground state", "method": {"name": "revPBE", "program": "dft", "in_general": "The crystal is relaxed with density functional theory in a plane-wave PAW code, using revPBE, a GGA functional, with spin. DFT starts from a learned potential's guess (PET-MAD or PET-OMat) where that lies near the starting structure, and from the starting structure too where the guess goes far. A few collinear magnetic orders are tried wherever a moment survives, and the relaxation keeps the starting symmetry unless such an order lowers it. All this is at 0 K, for perfectly ordered crystals, without zero-point energy, spin–orbit coupling, a Hubbard U or long-range dispersion forces."}, "values": {"volume_Å3_per_atom": 11.57, "density_g_per_cm3": 6.51, "formation_energy_eV_per_atom": -2.284, "band_gap_eV": 3.33, "least_direct_gap_eV": 3.39, "magnetic_order": "none"}, "structure": {"cell": {"a": 4.778, "b": 5.812, "c": 5, "beta": 90.78}, "sites": [["Mg", "2e", 0, 0.1748, 0.25], ["W", "2f", 0.5, 0.6808, 0.25], ["O", "4g", 0.2445, 0.1268, 0.6013], ["O", "4g", 0.2865, 0.3923, 0.0613]], "relaxed_in": "revPBE", "starting_structure": "a measured one from the Crystallography Open Database", "before_relaxation": {"space_group": "P2/c", "cell": {"a": 4.695, "b": 5.683, "c": 4.937, "beta": 90.93}, "sites": [["Mg", "2e", 0, 0.175, 0.25], ["W", "2f", 0.5, 0.6818, 0.25], ["O", "4g", 0.245, 0.123, 0.599], ["O", "4g", 0.28, 0.394, 0.065]]}}, "measured": ["Measured at an unlisted temperature: a = 4.695 Å, b = 5.683 Å, c = 4.937 Å and β = 90.93° (Zeitschrift für Kristallographie 207, 193, 1993; COD 9013903). The relaxed volume is 5.4% larger. In the measured cell, the relaxed fractional coordinates put every atom within 0.04 Å of its measured place."], "notes_on_the_results": {"notes": ["Relaxed MgWO₄: space group P2/c, 12 atoms in the primitive cell, 11.57 Å³ per atom, 6.51 g/cm³", "Neighbours: Mg has 6 O (2 at 2.10, 2 at 2.11 and 2 at 2.24 Å) [MgO₆ octahedron, angles 77 to 106°]. W has 6 O (2 at 1.81, 2 at 1.92 and 2 at 2.17 Å) [WO₆ octahedron, uneven bonds, angles 74 to 104°]. O1 has 1 W at 1.81 Å and 2 Mg at 2.11 and 2.24 Å. O2 has 2 W at 1.92 and 2.17 Å and 1 Mg at 2.10 Å. The shortest Mg–Mg distance is 3.22 Å, W–W 3.27 Å and Mg–W 3.54 Å.", "Formation energy: −2.284 eV per atom, from hcp Mg (space group P6_3/mmc), bcc W (space group Im-3m) and O₂ molecules.", "Magnetism: no moments survive from a start with parallel spins.", "Band gap (revPBE): 3.33 eV, indirect, from the zone-boundary point k = (0.5, 0, 0) to the zone-boundary point k = (0, 0.5, 0). The least direct gap is 3.39 eV, at the zone-boundary point k = (0, 0.5, 0). Here k is in the reciprocal axes of the conventional cell."]}, "run_times": {"this_calculation": ["revPBE single point, 2 runs (12 atoms): 7 s (300 k-points) and 9 s (72 k-points, spin-polarised) on 4 vCPUs (Intel Xeon).", "revPBE relaxation (12 atoms, 72 k-points, 9 steps): 22 s on 4 vCPUs (Intel Xeon).", "revPBE single point with band energies, 3 runs (12 atoms, 72 k-points): from 6 s (bands at 63 k-points) to 12 s (bands at 10 k-points) on 4 vCPUs (Intel Xeon), summing to 29 s.", "Together these used 4.5 vCPU-minutes."]}}